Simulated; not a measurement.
{"formula": "Zr4Ni3Pd", "space_group": "Pmm2", "property": "Bader charges", "method": {"name": "r²SCAN, with Bader's analysis of the density", "program": "our DFT code", "known_error": "In our tests on over 100 crystals, our DFT code's and VASP's mean charges of an element differed by 0.01 e in the median, and by about 0.3 e at most, in perchlorates, where our DFT code's match a calculation with all the electrons."}, "notes": ["Sites are numbered by element in the order of the structure's list, and are given only where an element's atoms differ by 0.05 e or more.", "A Bader charge is not an oxidation state: in a salt it's usually smaller, and in an alloy it also counts how the atoms share the space.", "Our own script averages the atoms' charges, and gives any maximum of the density on a bond between two like atoms of a non-metal or metalloid to those atoms.", "Electrons between the atoms, as in an electride, count as an atom's unless the density has a maximum there."], "structure": {"cell": {"a": 3.298, "b": 4.128, "c": 10.112}, "sites": [["Zr", "1a", 0, 0, 0], ["Zr", "1b", 0, 0.5, 0.2909], ["Zr", "1c", 0.5, 0, 0.5057], ["Zr", "1d", 0.5, 0.5, 0.7736], ["Ni", "1a", 0, 0, 0.725], ["Ni", "1b", 0, 0.5, 0.561], ["Ni", "1c", 0.5, 0, 0.2353], ["Pd", "1d", 0.5, 0.5, 0.0604]], "relaxed_in": "r²SCAN", "starting_structure": "a calculated one from the Alexandria database"}, "values": {"mean_charges_e": {"Zr": 1.49, "Ni": -1.44, "Pd": -1.66}, "charges_of_unlike_sites_e": {"Zr1": 1.54, "Zr2": 1.48, "Zr3": 1.47, "Zr4": 1.48, "Ni1": -1.47, "Ni2": -1.49, "Ni3": -1.35}, "mean_basin_volumes_Å3": {"Zr": 14.7, "Ni": 18.9, "Pd": 22.4}}, "ground_state": {"method": "r²SCAN", "program": "our DFT code", "energy_above_hull_meV_per_atom": 17, "magnetic_order": "none"}, "run_times": {"this_property": ["Our DFT code, r²SCAN single point with Bader charges (8 atoms, 640 k-points): 1.9 min on 4 vCPUs (Intel Xeon)."]}}